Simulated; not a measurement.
{"formula": "HfTi2Fe3", "space_group": "P4/mmm", "property": "plasma frequency and Fermi velocity", "method": {"name": "r²SCAN", "program": "The DFT code and BoltzTraP2 26.3.1", "known_error": "In our tests on 28 metals, its plasma frequencies missed the measured ones by 13% in the median and were mostly too high, most of all in the magnets Fe and FeSn, at 1.7 and 2.6 times the measured."}, "notes": ["BoltzTraP2 interpolated the bands from 2024 irreducible k-points. The sums over the Fermi surface are at 300 K, without spin–orbit coupling. The plasma frequency is Drude's, unscreened. All electrons are taken to have one mean free path λ, which isn't calculated. Correlations that make electrons heavier are left out.", "These are the figures of the magnetic order that is given, and can change much with that order.", "The remaining notes are on the crystal's structure and ground state.", "r²SCAN puts the magnetic metals Cr, Fe and Co too low in energy beside many of their compounds, so one that has been made can seem unstable, most of all where that element is among its competing phases.", "r²SCAN can give a metal moments that are too large, or that the real one lacks, and can choose the wrong order."], "caution": "The crystal's structure or ground state is in some doubt; see the notes after the results.", "values": {"plasma_frequency_eV": 2.92, "rms_fermi_velocity_1e5_m_per_s": 4.55, "resistivity_times_mean_free_path_1e-16_ohm_m2": 28.3, "lowest_plasma_frequency_eV": 2.35, "highest_plasma_frequency_eV": 3.16, "resistivity_times_mean_free_path_along_best_axis_1e-16_ohm_m2": 24.4, "resistivity_times_mean_free_path_along_worst_axis_1e-16_ohm_m2": 41.4}, "structure": {"cell": {"a": 3.012, "c": 9.006}, "sites": [["Hf", "1a", 0, 0, 0], ["Ti", "2g", 0, 0, 0.3387], ["Fe", "1d", 0.5, 0.5, 0.5], ["Fe", "2h", 0.5, 0.5, 0.1782]], "relaxed_in": "r²SCAN", "starting_structure": "a calculated one from the Alexandria database"}, "ground_state": {"method": "r²SCAN", "program": "dft", "energy_above_hull_meV_per_atom": 54, "magnetic_order": "antiferromagnetic", "kind_of_order_is_decided_in_this_method": false}, "notes_on_the_results": {"notes": ["The plasma frequency is 3.16 eV in the ab plane and 2.35 along c, with a root mean square of 2.92. On their own k-mesh, these sums have 0.21 states per eV and atom at the Fermi level.", "The resistivity times λ is 24.4 × 10⁻¹⁶ Ω m² in the ab plane and 41.4 along c, with a harmonic mean of 28.3.", "The remaining notes are on the crystal's structure and ground state.", "The magnetic order is undecided, since the lowest states are too close to rank with confidence."]}, "run_times": {"this_property": ["r²SCAN single point with band energies, 13 runs (12 atoms, 512 k-points, spin-polarised): from 35 s (bands at 63 k-points) to 65 s (bands at 320 k-points) on 16 vCPUs (AMD EPYC), summing to 11 min.", "BoltzTraP2, band interpolation and Boltzmann transport, 5 runs (12 atoms, 20 bands): from 6 s (63 irreducible k-points) to 45 s (2,024 irreducible k-points) on 4 vCPUs (AMD EPYC), summing to 84 s.", "Together these used 3.0 vCPU-hours."]}}